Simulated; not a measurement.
{"formula": "KTl2In3F12", "space_group": "R-3m", "property": "band gap", "method": {"name": "HSE06, without phonons or spin–orbit coupling, but for the values that name the coupling", "program": "dft"}, "notes": ["HSE06's band edges were sought on its k-mesh, at points where the ground state's bands lie at or near their edges, and where its own levels pointed to a narrower gap. So a place that symmetry doesn't fix is usually taken from those bands, and is only rough.", "The change that spin–orbit coupling makes to the gap is from HSE06 made self-consistent with it.", "In our tests on five halides of Tl or Pb, HSE06's gap with the coupling was 0.4 to 1.0 eV narrower than the measured one.", "Coordinates of k are in the reciprocal axes of the conventional cell."], "values": {"band_gap_eV": 5.14, "gap_type": "indirect", "valence_top_at": "near k = (0.33, 0.33, 0.44)", "conduction_bottom_at": "zone-boundary point k = (0, 0, 1.5)", "least_direct_gap_eV": 5.29, "least_direct_gap_at": "near k = (0, 0, 1.41)", "band_gap_with_spin_orbit_eV": 5.1, "least_direct_gap_with_spin_orbit_eV": 5.25}, "structure": {"cell": {"a": 7.956, "c": 17.732}, "sites": [["K", "3a", 0, 0, 0], ["Tl", "6c", 0, 0, 0.3731], ["In", "9d", 0.5, 0, 0.5], ["F", "18h", 0.1234, 0.8766, 0.1437], ["F", "18h", 0.1384, 0.8616, 0.7213]], "relaxed_in": "r²SCAN", "starting_structure": "a calculated one from the Alexandria database"}, "ground_state": {"method": "r²SCAN", "program": "dft", "energy_above_hull_meV_per_atom": 19, "band_gap_eV": 4.45, "band_gap_with_spin_orbit_eV": 4.4, "magnetic_order": "none"}, "notes_on_the_results": {"on_the_method": {"known_error": "In our tests on ten ionic halides to which it gave 4 to 6 eV, HSE06 was 1.1 to 2.6 eV narrower than the measured band gap."}}, "run_times": {"this_property": ["HSE06 single point with band energies, 2 runs (18 atoms): 17 s (16 k-points, bands at 3 k-points) and 19 s (3×3×3 k-mesh, bands at 7 k-points) on 16 vCPUs.", "HSE06+SOC single point with band energies (18 atoms, 16 k-points, bands at 3 k-points): 2.5 min on 32 vCPUs (Intel Xeon).", "Together these used 90 vCPU-minutes."]}}